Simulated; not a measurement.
{"formula": "Sc3CuSn3", "space_group": "C2/m", "property": "Mössbauer parameters", "of": {"nucleus": "119Sn"}, "method": {"name": "r²SCAN", "program": "dft", "known_error": "In our tests its isomer shifts missed 27 measured ones by 0.12 mm/s on average, and its splittings were typically a quarter off, and too large for tin(II)."}, "notes": ["The parameters are for atoms at rest. Velocities are for the γ ray of 23.87 keV. The splitting has the sign of eQVzz, for the excited level's tabulated quadrupole moment Q of −132 mb (Stone, IAEA, INDC(NDS)-0833, 2021). A site's number counts its element's sites in the structure's order.", "The hyperfine field rests on the calculated magnetic order, leaves out its orbital and dipolar parts, and isn't given as a value. At Sb in Pd₂MnSb it was 15% too large (Phys. Rev. C 13, OSTI 7362589).", "The isomer shift is against CaSnO₃ or SnO₂, from the density at the nucleus by a straight line that is fitted to the measured shifts of 27 sites. How well it ranks similar crystals hasn't been tested.", "Spin–orbit coupling is left out, which can move the gradients at and beside Sn. In our tests it moved some heavy elements' by next to nothing, and Bi's in Bi₂Se₃ by over half.", "The gradients are those of the magnetic state, whose order, uneven filling of the orbitals or slight distortion can give a site a gradient or an asymmetry that the structure's symmetry forbids."], "caution": "The crystal's structure or ground state is in some doubt; see the notes after the results.", "values": {"sites": {"Sn1": {"isomer_shift_mm_per_s": 1.73, "quadrupole_splitting_mm_per_s": -1.28, "Vzz_1e21_V_per_m2": 15.4, "asymmetry": 0.08, "Vzz_axis": "along a", "contact_hyperfine_field_T": null}, "Sn2": {"isomer_shift_mm_per_s": 1.9, "quadrupole_splitting_mm_per_s": 0.98, "Vzz_1e21_V_per_m2": -11.4, "asymmetry": 0.46, "Vzz_axis": "along b", "contact_hyperfine_field_T": null}, "Sn3": {"isomer_shift_mm_per_s": 1.81, "quadrupole_splitting_mm_per_s": -1.1, "Vzz_1e21_V_per_m2": 12.8, "asymmetry": 0.45, "Vzz_axis": "at 81° to its shortest bond (to Cu)", "contact_hyperfine_field_T": null}}, "mean_isomer_shift_mm_per_s": 1.81}, "structure": {"cell": {"a": 10.665, "b": 4.265, "c": 14.117, "beta": 108.45}, "sites": [["Sc", "4i", 0.0291, 0, 0.3843], ["Sc", "4i", 0.0932, 0, 0.9212], ["Sc", "4i", 0.2288, 0, 0.2301], ["Cu", "4i", 0.2744, 0, 0.6165], ["Sn", "4i", 0.3542, 0, 0.4514], ["Sn", "4i", 0.365, 0, 0.9237], ["Sn", "4i", 0.4907, 0, 0.7661]], "relaxed_in": "r²SCAN", "starting_structure": "a guess, made by putting other elements into a known structure and scaling its cell"}, "ground_state": {"method": "r²SCAN", "program": "dft", "energy_above_hull_meV_per_atom": 83, "magnetic_order": "ferromagnetic", "kind_of_order_is_decided_in_this_method": false}, "notes_on_the_results": {"notes": ["At Sn1 the calculation gives a contact hyperfine field of −2.9 T, counted as positive along the crystal's net spin moment.", "At Sn2 the calculation gives a contact hyperfine field of +1.0 T, counted as positive along the crystal's net spin moment.", "At Sn3 the calculation gives a contact hyperfine field of −1.2 T, counted as positive along the crystal's net spin moment.", "By Löwdin's projections, Sn1's valence shell holds 1.45 s and 3.34 p electrons, of which the p orbital along the axis of Vzz holds 0.96 electrons, and the two across it 1.19 each on average; Sn2's valence shell holds 1.42 s and 3.22 p electrons, of which the p orbital along the axis of Vzz holds 1.19 electrons, and the two across it 1.01 each on average; Sn3's valence shell holds 1.42 s and 3.34 p electrons, of which the p orbital along the axis of Vzz holds 0.96 electrons, and the two across it 1.19 each on average. These counts move charge from anions to cations, so they compare only between sites with like neighbours, and to about 0.03 electron. In our tests such counts followed large changes of a gradient, but not always those of about 10%. In a few test crystals an s electron was worth about +3.6 mm/s of shift, and a p electron −0.4.", "The remaining notes are on the crystal's structure and ground state.", "The magnetic order is undecided, since the lowest states are too close to rank with confidence. DFT often gives a metal weak moments that the real one lacks, so this one's may not be real."]}, "run_times": {"this_property": ["r²SCAN single point with electric field gradients, 2 runs (14 atoms, spin-polarised): 77 s (288 k-points) and 91 s (735 k-points) on 16 vCPUs.", "r²SCAN single point (14 atoms, 288 k-points, spin-polarised): 1.7 min on 16 vCPUs (Intel Xeon).", "Together these used 73 vCPU-minutes."]}}